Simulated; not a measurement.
{"formula": "YInO3", "space_group": "P6_3/mmc", "property": "effective masses", "method": {"name": "r²SCAN without spin–orbit coupling or phonons, as the bare bands' conductivity masses, averaged over each edge's carriers at 300 K", "program": "The DFT code and BoltzTraP2 26.3.1", "known_error": "In our tests against HSE06 with spin–orbit coupling, r²SCAN's mean masses were 8% off for the electrons of 12 semiconductors and 13% off for the holes of nine, which were mostly too light."}, "notes": ["A carrier's mass is the harmonic mean over directions.", "The distance to the next band is the least at one k-point, among the states within 0.1 eV of the edge.", "Coordinates of k are in the reciprocal axes of the conventional cell.", "The remaining notes are on the crystal's structure and ground state.", "The gap in r²SCAN is typically 20 to 30% too narrow, by our tests."], "caution": "The crystal's structure or ground state is in some doubt; see the notes after the results.", "values": {"electron_mass_mₑ": 0.37, "electron_masses_by_direction_mₑ": {"in the ab plane": 0.36, "along c": 0.38}, "electron_density_of_states_mass_mₑ": 0.36, "effective_density_of_conduction_states_at_300_K_per_cm3": 5.4e+18, "conduction_bottom_at": "Γ", "distance_to_the_next_conduction_band_eV": 0.9, "hole_mass_mₑ": 2.6, "hole_masses_by_direction_mₑ": {"in the ab plane": 3.0, "along c": 2.0}, "hole_density_of_states_mass_mₑ": 9.7, "effective_density_of_valence_states_at_300_K_per_cm3": 7.6e+20, "valence_top_at": "near k = (0.2, 0.2, 0)", "distance_to_the_next_valence_band_eV": 0.0}, "structure": {"cell": {"a": 3.639, "c": 12.33}, "sites": [["Y", "2a", 0, 0, 0], ["In", "2c", "1/3", "2/3", 0.25], ["O", "2b", 0, 0, 0.25], ["O", "4f", "1/3", "2/3", 0.0789]], "relaxed_in": "r²SCAN", "starting_structure": "a calculated one from the Alexandria database"}, "ground_state": {"method": "r²SCAN", "program": "dft", "energy_above_hull_meV_per_atom": 26, "magnetic_order": "none"}, "notes_on_the_results": {"notes": ["The remaining notes are on the crystal's structure and ground state.", "Another structure of this formula, a measured one (COD 4031663) in space group P6_3cm, lies 22 meV per atom below the crystal."]}, "run_times": {"this_property": ["r²SCAN single point with band energies, 2 runs (10 atoms, 98 k-points): 6 s (bands at 1 k-point) and 9 s (bands at 48 k-points) on 4 vCPUs (AMD EPYC).", "r²SCAN single point with band energies, 5 runs (10 atoms, 98 k-points): from 7 s (bands at 247 k-points) to 8 s (bands at 320 k-points) on 16 vCPUs (AMD EPYC), summing to 37 s.", "BoltzTraP2, band interpolation and Boltzmann transport (10 atoms, 6 bands, 750 irreducible k-points): 65 s on 4 vCPUs (Intel Xeon).", "Together these used 15 vCPU-minutes."]}}